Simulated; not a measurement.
{"formula": "SmAgSi", "space_group": "P-62m", "property": "orbital make-up of the electronic states", "method": {"name": "r²SCAN, with Löwdin's projections of the states", "program": "our DFT code", "known_error": "In our tests on 61 crystals, our DFT code and VASP agreed within 0.05 eV on a centre and 1 point on a share nine times in ten, but another choice of orbitals often changes a share by 10 to 60% of itself, and typically moves a centre by 0.1 eV, or by 0.3 for an early metal's d and 0.7 for a metal's p."}, "notes": ["Our DFT code projects the states on free atoms' orbitals, made orthogonal by Löwdin's method, and our own script averages over energy, so counts and shares are approximate.", "A shell's centre is the mean energy of the middle 80% of its filled states, over all its element's atoms, and its marks are the means around their 10% and 90% points. Its count includes its share of the bonds, so a formally empty shell has one too.", "Energies are from the Fermi level, and states are counted down to −12 eV, or −17 for Sm 5d and Si 3p. A shell may have gaps between its marks, so its centre is a mean and needn't be a level. Weight in a distant band can pull a mark far out, and the centre too.", "Densities of states are of both spins, and are converged to about 5%, except beside narrow peaks and in dips. Those at the Fermi level are averaged over about 0.1 eV, so beside a steep edge they take in its tail.", "The rest of the states lies in shells that aren't named, such as most elements' outer s, or in no orbital, as between the atoms. Most metals' empty p shells aren't projected on, so their neighbours' counts and shares take in part of that weight.", "The d shell of Sm is wide enough to take in part of the neighbours' states, so its weight in the filled states and at the Fermi level can be too high.", "The remaining notes are on the crystal's structure and ground state.", "Sm is calculated as trivalent, with its 4f electrons held in the core, so their moment and levels are left out. Its PAW file is pslibrary's, regenerated with an added f projector that was set by agreement with VASP."], "values": {"filled_shells": {"Sm 5d": {"electrons_per_atom": 2.2, "centre_eV": -2.4, "lower_mark_eV": -6.8, "upper_mark_eV": -0.6}, "Ag 4d": {"electrons_per_atom": 9.7, "centre_eV": -5.1, "lower_mark_eV": -5.8, "upper_mark_eV": -4.0}, "Si 3p": {"electrons_per_atom": 3.2, "centre_eV": -2.22, "lower_mark_eV": -5.3, "upper_mark_eV": -0.7}}, "states_at_the_fermi_level_per_eV_per_atom": 0.13, "mean_states_per_eV_per_atom_in_ranges_from_the_fermi_level": {"−1.5 to 0 eV": 0.55, "−0.3 to 0 eV": 0.18, "0 to 0.3 eV": 0.11, "0 to 1.5 eV": 0.41}, "shares_at_the_fermi_level_percent": {"Sm 5d": 57, "Si 3p": 31, "Ag 4d": 6, "the rest": 7}, "states_at_the_fermi_level_per_eV_per_atom_of_its_element": {"Sm 5d": 0.21, "Ag 4d": 0.021, "Si 3p": 0.12}}, "structure": {"cell": {"a": 7.14, "c": 4.259}, "sites": [["Sm", "3f", 0.4163, 0, 0], ["Ag", "3g", 0.7516, 0, 0.5], ["Si", "1a", 0, 0, 0], ["Si", "2d", "1/3", "2/3", 0.5]], "relaxed_in": "r²SCAN", "starting_structure": "a calculated one from the Materials Project"}, "ground_state": {"method": "r²SCAN", "program": "our DFT code", "energy_above_hull_meV_per_atom": 0, "magnetic_order_without_4f_moments": "none"}, "notes_on_the_results": {"notes": ["Within 1.5 eV of the Fermi level the density of states, per eV and atom and averaged over about 0.1 eV, is highest (0.98) at the lower end of that range. Within 1.5 eV of the Fermi level it is lowest (0.10) at +0.05 eV."]}, "run_times": {"this_property": ["Our DFT code, r²SCAN single point with density of states (9 atoms, 288 k-points, 1,936-point k-mesh for the density of states): 22 s on 16 vCPUs (AMD EPYC)."]}}